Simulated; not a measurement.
{"formula": "LiGaSe2", "space_group": "Pna2_1", "property": "relaxed structure and ground state", "method": {"name": "vdW-DF-cx", "program": "VASP 6.6.1", "in_general": "The crystal is relaxed with density functional theory in VASP, a plane-wave PAW code, using vdW-DF-cx, a nonlocal van der Waals functional, with spin. DFT starts from a learned potential's guess (PET-MAD or PET-OMat) where that lies near the starting structure, and from the starting structure too where the guess goes far. A few collinear magnetic orders are tried wherever a moment survives, and the relaxation keeps the starting symmetry unless such an order lowers it. All this is at 0 K, for perfectly ordered crystals, without zero-point energy, spin–orbit coupling or a Hubbard U. VASP gives the energies, forces and stresses, and our own optimiser moves the atoms and the cell, with the stress corrected for the finite cutoff."}, "structure": {"cell": {"a": 6.88, "b": 8.274, "c": 6.596}, "sites": [["Li", "4a", 0.088, 0.1209, 0], ["Ga", "4a", 0.0733, 0.6259, 0.0033], ["Se", "4a", 0.0666, 0.6205, 0.372], ["Se", "4a", 0.0922, 0.1331, 0.3851]], "relaxed_in": "vdW-DF-cx", "starting_structure": "a measured one from the Crystallography Open Database", "before_relaxation": {"space_group": "Pna2_1", "cell": {"a": 6.832, "b": 8.237, "c": 6.535}, "sites": [["Li", "4a", 0.09, 0.122, 0], ["Ga", "4a", 0.073, 0.6259, 0.0049], ["Se", "4a", 0.0661, 0.6186, 0.3727], ["Se", "4a", 0.0936, 0.1348, 0.3884]]}}, "values": {"volume_Å3_per_atom": 23.47, "density_g_per_cm3": 4.15, "formation_energy_eV_per_atom": -0.875, "band_gap_eV": 2.1, "least_direct_gap_eV": 2.1, "magnetic_order": "none"}, "measured": ["Measured at an unlisted temperature: a = 6.832 Å, b = 8.237 Å and c = 6.535 Å (Isaenko et al., Crystal Research and Technology 38, 379, 2003; COD 1531591). The relaxed volume is 2.1% larger. In the measured cell, the relaxed fractional coordinates put every atom within 0.03 Å of its measured place."], "notes_on_the_results": {"notes": ["Relaxed LiGaSe₂: space group Pna2_1, 16 atoms in the primitive cell, 23.47 Å³ per atom, 4.15 g/cm³", "Neighbours: Li has 4 Se at 2.52 to 2.56 Å [LiSe₄ tetrahedron, angles 107 to 113°]. Ga has 4 Se (2 at 2.42 and 2 at 2.43 Å) [GaSe₄ tetrahedron, angles 106 to 113°]. Se1 has 2 Ga at 2.42 and 2.43 Å and 2 Li at 2.52 and 2.53 Å. Se2 has 2 Ga at 2.42 and 2.43 Å and 2 Li at 2.54 and 2.56 Å. The shortest Li–Ga distance is 3.91 Å.", "Formation energy: −0.875 eV per atom, from bcc Li (space group Im-3m), α-Ga (space group Cmce) and trigonal Se (space group P3_121).", "Magnetism: no moments survive from a start with parallel spins.", "Band gap (vdW-DF-cx): 2.10 eV, direct, at Γ."]}, "run_times": {"this_calculation": ["VASP, vdW-DF-cx single point, 2 runs (16 atoms): 36 s (3×3×3 k-mesh, spin-polarised, light settings) and 57 s (72 k-points) on 32 vCPUs (AMD EPYC).", "The learned potential PET-OMat, finite-difference Hessian to precondition DFT's relaxation (16 atoms): 11 s on 4 vCPUs (AMD EPYC).", "VASP, vdW-DF-cx relaxation (16 atoms, 3×3×3 k-mesh, 3 steps): 78 s on 32 vCPUs (AMD EPYC).", "VASP, vdW-DF-cx single point with band energies (16 atoms, 36 k-points, bands at 70 k-points): 2.0 min on 32 vCPUs (AMD EPYC).", "Together these used 2.6 vCPU-hours."]}}